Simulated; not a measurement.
{"formula": "CaH2", "space_group": "P6_3/mmc", "property": "band gap", "method": {"name": "HSE06, without phonons or spin–orbit coupling, but for the values that name the coupling", "program": "dft", "known_error": "In our tests on 150 semiconductors to which it gave 1 to 4 eV, HSE06 missed the measured gap by 0.3 eV on average, and was up to about 1 eV too narrow in ionic ones."}, "notes": ["HSE06's band edges were sought on its k-mesh, at points where the ground state's bands lie at or near their edges, and where its own levels pointed to a narrower gap. So a place that symmetry doesn't fix is usually taken from those bands, and is only rough.", "Coordinates of k are in the reciprocal axes of the conventional cell.", "The remaining notes are on the crystal's structure and ground state.", "A real form can lie above another if it is made at high pressure or temperature. DFT can also misrank two forms, as r²SCAN puts rutile above anatase, and hcp Co above bcc."], "structure": {"cell": {"a": 3.798, "c": 5.334}, "sites": [["Ca", "2c", "1/3", "2/3", 0.25], ["H", "2a", 0, 0, 0], ["H", "2d", "1/3", "2/3", 0.75]], "relaxed_in": "r²SCAN", "starting_structure": "a calculated one from the Materials Project"}, "values": {"band_gap_eV": 1.5, "gap_type": "indirect", "valence_top_at": "Γ", "conduction_bottom_at": "H", "least_direct_gap_eV": 3.44, "least_direct_gap_at": "near k = (0, 0, 0.17)", "band_gap_with_spin_orbit_eV": 1.5}, "ground_state": {"method": "r²SCAN", "program": "dft", "energy_above_hull_meV_per_atom": 61, "band_gap_eV": 1.11, "magnetic_order": "none"}, "notes_on_the_results": {"notes": ["Spin–orbit coupling doesn't change the gap in r²SCAN on this structure, and so is taken not to change HSE06's.", "The remaining notes are on the crystal's structure and ground state.", "The crystal's relaxation began in space group Cmcm with 6 atoms in the primitive cell, and ended within 0.03 Å of the higher symmetry of space group P6_3/mmc.", "The crystal lies 61 meV per atom above another structure of this formula, a measured one (COD 4103660) in space group Pnma."]}, "run_times": {"this_property": ["HSE06 single point with band energies (6 atoms, 245 k-points, bands at 2 k-points): 9 s on 16 vCPUs (AMD EPYC).", "r²SCAN+SOC single point with band energies (6 atoms, 144 k-points, with a search for the band edges over many further k-points): 7 s on 16 vCPUs (AMD EPYC).", "Together these used 4.3 vCPU-minutes.", "Of these, the runs added for a study of the band edges with spin–orbit coupling (methods run: r²SCAN+SOC) used 1.9 vCPU-minutes.", "A calculation may also rest on runs that weren't added for it."]}}